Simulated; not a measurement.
{"formula": "Nb2Mn4Zn3C3", "space_group": "C2/c", "property": "plasma frequency and Fermi velocity", "method": {"name": "r²SCAN", "program": "The DFT code and BoltzTraP2 26.3.1", "known_error": "In our tests on 28 metals, its plasma frequencies missed the measured ones by 13% in the median and were mostly too high, most of all in the magnets Fe and FeSn, at 1.7 and 2.6 times the measured."}, "notes": ["BoltzTraP2 interpolated the bands from 8426 irreducible k-points. The sums over the Fermi surface are at 300 K, without spin–orbit coupling. The plasma frequency is Drude's, unscreened. All electrons are taken to have one mean free path λ, which isn't calculated. Correlations that make electrons heavier are left out.", "These are the figures of the magnetic order that is given, and can change much with that order.", "The remaining notes are on the crystal's structure and ground state.", "r²SCAN can give a metal moments that are too large, or that the real one lacks, and can choose the wrong order."], "caution": "Some of these results are doubtful; see the notes after them.", "values": {"plasma_frequency_eV": 1.82, "rms_fermi_velocity_1e5_m_per_s": 2.16, "resistivity_times_mean_free_path_1e-16_ohm_m2": 35.1, "lowest_plasma_frequency_eV": 1.12, "highest_plasma_frequency_eV": 2.25, "resistivity_times_mean_free_path_along_best_axis_1e-16_ohm_m2": 24.4, "resistivity_times_mean_free_path_along_worst_axis_1e-16_ohm_m2": 78.9}, "structure": {"cell": {"a": 8.871, "b": 5.103, "c": 13.094, "beta": 102.99}, "sites": [["Nb", "8f", 0.0462, 0.0817, 0.8924], ["Mn", "8f", 0.1104, 0.4127, 0.0803], ["Mn", "8f", 0.2246, 0.4188, 0.4195], ["Zn", "4e", 0, 0.441, 0.25], ["Zn", "8f", 0.2382, 0.1542, 0.2506], ["C", "4c", 0.25, 0.25, 0], ["C", "8f", 0.0828, 0.2481, 0.5002]], "relaxed_in": "r²SCAN", "starting_structure": "a calculated one from the Open Quantum Materials Database"}, "ground_state": {"method": "r²SCAN", "program": "dft", "energy_above_hull_meV_per_atom": 50, "magnetic_order": "antiferromagnetic"}, "notes_on_the_results": {"notes": ["The plasma frequency is 2.25 eV at 5° from a, 1.90 along b and 1.12 at 5° from the normal to the ab plane, with a root mean square of 1.82. On their own k-mesh, these sums have 0.33 states per eV and atom at the Fermi level.", "The resistivity times λ is 24.4 × 10⁻¹⁶ Ω m² at 5° from a, 31.5 along b and 78.9 at 5° from the normal to the ab plane, with a harmonic mean of 35.1.", "These figures aren't quite converged: between the two densest k-meshes that were used, the lowest, the middle and the highest plasma frequency differ by 0.00, 0.05 and 0.10 eV, and their root mean square by 3%."]}, "run_times": {"this_property": ["r²SCAN single point with band energies, 33 runs (24 atoms, 300 k-points, spin-polarised): from 2.3 min to 7.3 min (both of those: bands at 480 k-points) on 16 vCPUs, summing to 2.7 h.", "BoltzTraP2, band interpolation and Boltzmann transport, 4 runs (24 atoms): from 5 s (16 bands, 146 irreducible k-points) to 47 s (18 bands, 2,882 irreducible k-points) on 4 vCPUs (AMD EPYC), summing to 65 s.", "BoltzTraP2, band interpolation and Boltzmann transport (24 atoms, 18 bands, 8,426 irreducible k-points): 2.4 min on 32 vCPUs (Intel Xeon).", "Together these used 45 vCPU-hours."]}}